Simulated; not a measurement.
{"formula": "BaHfRuO6", "space_group": "P312", "property": "band gap", "method": {"name": "HSE06, without phonons or spin–orbit coupling", "program": "dft", "known_error": "In our one test on a magnet of a 4d or 5d metal HSE06's gap was about 2 eV wider than the measured one, and in 44 magnetic insulators of 3d metals it missed by 0.7 eV on average."}, "notes": ["The remaining notes are on the crystal's structure and ground state.", "The magnetic orders were compared without spin–orbit coupling, which is strong on Ru, and can change which is lowest.", "r²SCAN can choose the wrong magnetic order, or give one to a crystal that really has none."], "caution": "Some of these results are doubtful; see the notes after them.", "values": {"band_gap_eV": 1.29, "gap_type": "direct", "valence_top_at": "M", "conduction_bottom_at": "M", "least_direct_gap_eV": 1.29, "band_gap_with_spin_orbit_eV": null}, "structure": {"cell": {"a": 5.355, "c": 5.682}, "sites": [["Ba", "1a", 0, 0, 0], ["Hf", "1d", "1/3", "2/3", 0.5], ["Ru", "1f", "2/3", "1/3", 0.5], ["O", "6l", 0.3998, 0.0212, 0.6957]], "relaxed_in": "r²SCAN", "starting_structure": "a calculated one from the Alexandria database"}, "ground_state": {"method": "r²SCAN", "program": "dft", "energy_above_hull_meV_per_atom": 115, "band_gap_eV": 0.05, "band_gap_with_spin_orbit_eV": 0.06, "magnetic_order": "ferromagnetic", "kind_of_order_is_decided_in_this_method": false}, "notes_on_the_results": {"notes": ["Both edges belong to the majority spin.", "HSE06 can hold up moments and open a false gap in a compound of a 4d or 5d metal that is really a metal, as many ruthenates and molybdates are.", "HSE06 with spin–orbit coupling isn't set up here for magnets. The change that the coupling makes in r²SCAN would leave a gap of 1.30 eV, but what it does to this partly filled shell there needn't hold in HSE06.", "The remaining notes are on the crystal's structure and ground state.", "The magnetic order is undecided, since the lowest states are too close to rank with confidence.", "A distortion to a lower symmetry strains the crystal by up to 1.4% and shifts atoms by up to 0.04 Å, which is averaged out in the structure that is given."]}, "run_times": {"this_property": ["HSE06 single point with band energies (9 atoms, 48 k-points, bands at 3 k-points, spin-polarised): 30 s on 16 vCPUs (AMD EPYC)."]}}